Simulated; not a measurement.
{"property": "energy of a planar fault", "host": "Rh", "host_structure": "fcc", "fault": "intrinsic stacking fault on (1 1 1)", "condition": "−3% of normal strain", "series": ["The intrinsic stacking fault on (1 1 1) in fcc Rh, by normal strain"], "definition": "The energy is the excess over the perfect crystal, for each unit of the fault's area. The strain lies along the normal, with the plane's lattice held. Every functional's energy is at r²SCAN's constant normal stress, and counts the work done against that, which is most of the strain's effect, so their agreement on it says little.", "method": "r²SCAN, with plane waves and PAW, in a periodic cell of 11 atoms with no vacuum, and one fault in its 23 Å. The stacking defines the structure, so none was searched for. The atoms and the cell relaxed along the normal, keeping the threefold symmetry. The plane waves faded out smoothly about a cutoff of 450 eV, with Gaussian smearing of 0.2 eV, and energies are taken to zero width. It was relaxed on 23×23×3 k-points, and its energy is on 41×41×5. The DFT code's search for lower electronic states ran on each final structure, and included magnetic ones. PBEsol, RPBE and LDA repeated it as single points on r²SCAN's structures, at 360, 360 and 360 eV. The structures were scaled by 0.995 for PBEsol, 1.014 for RPBE and 0.988 for LDA, which brings the pure host to that functional's own volume. There is no spin–orbit coupling, and no vibration or temperature. Neighbours are listed out to 3.28 Å, or to 1.22 times the nearest one's distance if that is more.", "known_errors": "Against measured intrinsic faults in eight fcc metals, three of them from compilations, the median error was 7% (11 mJ/m²) in r²SCAN, 9% in PBEsol and 21% in RPBE. Other stackings weren't checked, nor any hcp metal but Co. Cells half as long again moved 14 faults' energies by 1.2 mJ/m² (0.5%) on average, and at most by 9 (2.5%). A metal's expansion is an estimate, corrected by the finer mesh's stress and a guessed stiffness, and can differ by 0.05 Å from its relaxed structure's. The effect of strain or of carriers hasn't been checked against measurements.", "fault_energy_mJ_per_m2": {"r2SCAN": 239, "PBEsol": 215, "RPBE": 181, "LDA": 228}, "agreement": "The methods agree on the sign. They span 58, or 27% of their mean size.", "at_the_fault_r2SCAN": {"energy_for_each_cell_of_the_plane_meV": 93.5, "area_of_that_cell_ang2": 6.26, "on_the_coarser_mesh_mJ_per_m2": 237, "expansion_along_the_normal_ang": -0.01, "layers_by_cubic_or_hexagonal_stacking": "ccccchhcccc", "nearest_inequivalent_atoms": [{"element": "Rh", "height_ang": -5.31, "stacking": "cubic", "neighbours_ang": "6 Rh at 2.634, 6 Rh at 2.688", "bader_charge_e": 0.0}, {"element": "Rh", "height_ang": -3.19, "stacking": "cubic", "neighbours_ang": "3 Rh at 2.627, 3 Rh at 2.632, 6 Rh at 2.688", "bader_charge_e": 0.01}, {"element": "Rh", "height_ang": -1.07, "stacking": "hexagonal", "neighbours_ang": "3 Rh at 2.627, 3 Rh at 2.639, 6 Rh at 2.688", "bader_charge_e": -0.01}]}, "perfect_crystal_r2SCAN": {"space_group": "Fm-3m (225)", "unstrained_cell_to_which_the_indices_refer": {"a_ang": 3.801, "b_ang": 3.801, "c_ang": 3.801, "alpha": 90.0, "beta": 90.0, "gamma": 90.0}, "bulk_modulus_at_fixed_shape_and_sites_GPa": 281, "stress_xx_yy_zz_GPa_tension_positive": [-5.2, -5.2, -18.6], "atoms": [{"element": "Rh", "neighbours_ang": "6 Rh at 2.634, 6 Rh at 2.688", "bader_charge_e": 0.0}]}, "structure_r2SCAN": {"space_group": "P-3m1 (164)", "cell_ang": [[2.688, 0.0, 0.0], [1.344, 2.328, 0.0], [0.0, 0.0, 23.402]], "atoms_ang": ["Rh 0.000 0.000 0.006", "Rh 2.688 1.552 2.135", "Rh 1.344 0.776 4.264", "Rh 0.000 0.000 6.394", "Rh 2.688 1.552 8.520", "Rh 1.344 0.776 10.640", "Rh 2.688 1.552 12.775", "Rh 1.344 0.776 14.895", "Rh 0.000 0.000 17.021", "Rh 2.688 1.552 19.151", "Rh 1.344 0.776 21.280"]}, "run_times": ["r²SCAN relaxation of the perfect crystal, in the DFT code (1 atoms): 13 s on 8 vCPUs (AMD EPYC).", "r²SCAN relaxation of a fault, with single points of it and of the perfect crystal, in the DFT code (11 atoms): 338 s on 16 vCPUs (AMD EPYC).", "PBEsol search for the perfect crystal's volume, in the DFT code (1 atoms): 7 s on 8 vCPUs (AMD EPYC).", "PBEsol single points on r²SCAN's structures, in the DFT code (11 atoms): 105 s on 16 vCPUs (AMD EPYC).", "RPBE search for the perfect crystal's volume, in the DFT code (1 atoms): 8 s on 8 vCPUs (AMD EPYC).", "RPBE single points on r²SCAN's structures, in the DFT code (11 atoms): 95 s on 16 vCPUs (AMD EPYC).", "LDA search for the perfect crystal's volume, in the DFT code (1 atoms): 5 s on 8 vCPUs (AMD EPYC).", "LDA single points on r²SCAN's structures, in the DFT code (11 atoms): 82 s on 16 vCPUs (AMD EPYC)."]}